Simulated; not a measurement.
{"formula": "PbFe12O19", "space_group": "P6_3/mmc", "property": "relaxed structure and ground state", "method": {"name": "r²SCANh", "program": "dft", "in_general": "The crystal is relaxed with density functional theory in a plane-wave PAW code, using r²SCANh, a hybrid of r²SCAN with a tenth of exact exchange, with spin. DFT starts from a learned potential's guess (PET-MAD or PET-OMat) where that lies near the starting structure, and from the starting structure too where the guess goes far. A few collinear magnetic orders are tried wherever a moment survives, and the relaxation keeps the starting symmetry unless such an order lowers it. All this is at 0 K, for perfectly ordered crystals, without zero-point energy, spin–orbit coupling, a Hubbard U or long-range dispersion forces. Here r²SCAN relaxes each crystal first and searches its magnetic orders. r²SCANh then relaxes it again on a coarser k-mesh, and its energy is corrected to the usual mesh by the change that r²SCAN shows between the two. That leaves an error of about 2 meV per atom in an insulator, and up to 20 in a metal. Where both functionals give a crystal no moments and a gap of over 0.15 eV, and r²SCAN shows that the coarser mesh displaces its structure, that is corrected in the same way.", "caveats": ["Spin–orbit coupling, which is left out, may narrow this gap. In our tests on 186 insulators with lead, pooled over methods from PBE and r²SCAN to hybrids and G₀W₀, it took 0.3 eV off the gap in the median, and up to 1.4."]}, "values": {"volume_Å3_per_atom": 10.71, "density_g_per_cm3": 5.73, "formation_energy_eV_per_atom": -1.777, "band_gap_eV": 2.28, "least_direct_gap_eV": 2.58, "magnetic_order": "ferrimagnetic", "net_spin_moment_μB_per_formula_unit": 20.0, "largest_atomic_spin_moment_μB": 3.95}, "structure": {"cell": {"a": 5.869, "c": 22.972}, "sites": [["Pb", "2c", "1/3", "2/3", 0.25], ["Fe", "2a", 0, 0, 0], ["Fe", "2b", 0, 0, 0.25], ["Fe", "4f", "1/3", "2/3", 0.5271], ["Fe", "4f", "1/3", "2/3", 0.6909], ["Fe", "12k", 0.1688, 0.3376, 0.109], ["O", "4e", 0, 0, 0.1517], ["O", "4f", "1/3", "2/3", 0.0551], ["O", "6h", 0.818, 0.636, 0.25], ["O", "12k", 0.1571, 0.3142, 0.5523], ["O", "12k", 0.497, 0.994, 0.1506]], "relaxed_in": "r²SCANh", "starting_structure": "a calculated one from the Materials Project", "before_relaxation": {"space_group": "P6_3/mmc", "cell": {"a": 5.966, "c": 23.222}, "sites": [["Pb", "2c", "1/3", "2/3", 0.25], ["Fe", "2a", 0, 0, 0], ["Fe", "2b", 0, 0, 0.25], ["Fe", "4f", "1/3", "2/3", 0.5269], ["Fe", "4f", "1/3", "2/3", 0.6909], ["Fe", "12k", 0.1678, 0.3356, 0.1085], ["O", "4e", 0, 0, 0.1522], ["O", "4f", "1/3", "2/3", 0.0562], ["O", "6h", 0.8174, 0.6348, 0.25], ["O", "12k", 0.1518, 0.3036, 0.5505], ["O", "12k", 0.4976, 0.9952, 0.1498]]}}, "notes_on_the_results": {"notes": ["Relaxed PbFe₁₂O₁₉: space group P6_3/mmc, 64 atoms in the primitive cell, 10.71 Å³ per atom, 5.73 g/cm³", "Neighbours: Pb has 12 O (6 at 2.83 and 6 at 2.94 Å) [PbO₁₂ anticuboctahedron]. Fe1, Fe4 and Fe5 have 6 O at 1.92 to 2.11 Å [FeO₆ octahedron, angles 81 to 99°]. Fe2 has 5 O (3 at 1.85 and 2 at 2.26 Å) [FeO₅ trigonal bipyramid]. Fe3 has 4 O (3 at 1.88 and 1 at 1.89 Å) [FeO₄ tetrahedron]. O1 has 4 Fe (3 at 1.98 and 1 at 2.26 Å). O2 and O4 have 4 Fe at 1.88 to 2.11 Å. O3 has 3 Fe (1 at 1.85 and 2 at 2.05 Å) and 2 Pb at 2.94 Å. O5 has 3 Fe (2 at 1.92 and 1 at 1.96 Å) and 1 Pb at 2.83 Å. The shortest Fe–Fe distance is 2.72 Å and Pb–Fe 3.39 Å.", "Formation energy: −1.777 eV per atom, from fcc Pb (space group Fm-3m), ferromagnetic bcc Fe (space group Im-3m) and O₂ molecules.", "Magnetism: undecided, since a doubled cell would be over our limit of 80 atoms, and so no order that alternates from cell to cell was tried. The results here are for the lowest order that was found without doubling the cell, which is ferrimagnetic, with a net moment of 20.00 μB per formula unit (μ₀M = 0.680 T). That doubt is from r²SCAN's search. Spins are parallel out to 3.04 Å, and opposed in all of the Fe1–Fe3 pairs at 3.44 Å and in all of the Fe4–Fe5 pairs at 3.49 Å. The moments within atomic spheres, whose radii are about 0.4 of each atom's shortest bond and so grow with it, are Fe1 3.95, Fe2 3.72, Fe3 −3.72, Fe4 −3.88, Fe5 3.88, O1 0.41, O2 0.09, O4 0.09, O5 0.20 μB. r²SCAN searched the magnetic orders from 86 collinear starts, and its best with opposed spins was then relaxed in r²SCANh, as were parallel spins. In r²SCANh it lies 257 meV per Fe below them. In r²SCAN itself, the best order with opposed spins lies 350 meV per Fe below parallel spins.", "r²SCAN had relaxed the crystal to 10.70 Å³ per atom.", "Band gap (r²SCANh): 2.28 eV, from the top of the valence bands at Γ in the majority spin to the bottom of the conduction bands at Γ in the other. The least direct gap within one spin is 2.58 eV, at a point near k = (0.18, 0, 0). Spin–orbit coupling, which is left out, may narrow this gap. In our tests on 186 insulators with lead, pooled over methods from PBE and r²SCAN to hybrids and G₀W₀, it took 0.3 eV off the gap in the median, and up to 1.4. On this structure r²SCAN's gap is 0.94 eV, and its least direct gap within one spin is 1.33 eV. Here k is in the reciprocal axes of the conventional cell."]}, "run_times": {"this_calculation": ["The learned potential PET-OMat, first guess at the structure, which DFT may not use (64 atoms): 9 s on 4 vCPUs (Intel Xeon).", "r²SCAN single point, 90 runs (64 atoms): from 11 s (50 k-points, light settings) to 2.8 min (50 k-points, spin-polarised, light settings) on 16 vCPUs, summing to 74 min.", "r²SCAN single point, 2 runs (64 atoms, 9 k-points, spin-polarised): 43 to 48 s each on 4 vCPUs (Intel Xeon).", "r²SCAN relaxation, 5 runs (64 atoms, spin-polarised): from 41 s (98 k-points, 2 steps) to 2.4 min (50 k-points, 9 steps) on 16 vCPUs, summing to 6.3 min.", "r²SCANh single point, 3 runs (64 atoms, 9 k-points, spin-polarised): 42 to 52 s each on 32 vCPUs (AMD EPYC), summing to 2.4 min.", "PBEsol+U single point, 2 runs (64 atoms, 9 k-points, spin-polarised): 20 to 22 s each on 4 vCPUs (AMD EPYC).", "r²SCANh single point, 2 runs (64 atoms, 9 k-points, spin-polarised): 4.0 to 20 min each on 32 vCPUs.", "r²SCANh relaxation, 2 runs (64 atoms, 9 k-points, spin-polarised, 5 steps): 3.4 to 11 min each on 32 vCPUs (Intel Xeon).", "r²SCAN single point with band energies, 2 runs (64 atoms, 98 k-points, spin-polarised): 47 s (bands at 13 k-points) and 93 s (bands at 46 k-points) on 16 vCPUs (AMD EPYC).", "r²SCANh single point with band energies (64 atoms, 9 k-points, bands at 1 k-point, spin-polarised): 72 s on 32 vCPUs (AMD EPYC).", "Together these used 44 vCPU-hours."]}}